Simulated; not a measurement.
{"step": "chain-C6* → CCCCC* + C*", "abbreviations": {"chain-C6": "a chain of bare carbon atoms, C6"}, "face": "Ru(0001)", "about": "Part of a survey of atoms and small clusters of C, B, Si and P, some with N or O, which a precursor or co-reactant might leave in the thermal atomic layer deposition of Ru on itself. The slab was cut from the crystal at rev-vdW-DF2's lattice (a = 2.711, c = 4.276 Å), and is 6.4 Å thick, with its lowest 50% of atoms held. In rev-vdW-DF2's tests of this slab with Cl, CO and an adatom, a finer k-mesh than the energies' moved an energy of adsorption by up to 0.01 eV (0.5%), a wider cell (where the site was the same) by 0.01 eV (0.6%), and more held layers by 0.07 eV (3.3%), where the percentages are of those energies' mean size.", "method": "Plane-wave PAW DFT in our DFT code. rev-vdW-DF2 made the structures and vibrations, from starts that learned potentials proposed, and r²SCAN+rVV10, optB88-vdW and RPBE are single points on those structures. optB88-vdW is close kin to rev-vdW-DF2, so their agreement shows little, and RPBE has no dispersion, so it binds large fragments too weakly. A star marks what is adsorbed. Each fragment is alone in its cell on a clean face, where a film that grows is crowded and rough. Energies are electronic, with no zero-point energy unless they say so. The slab is Ru64, with its lowest 32 atoms held, in a cell of 1.02 nm² by 22.5 Å, with a dipole correction. Its k-mesh is 2×2 shifted for structures and 3×3 shifted for energies, which are extrapolated from a Gaussian smearing of 0.2 eV. Each energy had a search for lower electronic states. rev-vdW-DF2's also tested for a magnet, and the other methods have spin only where it found one. Wavenumbers are with the slab held still, so by the reduced mass the stretch of a bond to one of its atoms is too low, by up to about half where that atom is much the lighter. Reactants and products are each at their lowest found, and apart, from runs that aren't among those timed here. Atoms count as bonded within 1.22 times the sum of their covalent radii plus 0.1 Å, and hollows of different stacking aren't told apart.", "search": "The learned potential PET-MAD began 18 scans and 40 guesses with the bonds half made, and refined the lowest, which it also tried at 24 other places. Another learned potential climbed from 32 copies of the lowest tops. DFT tried 4 of the lowest paths, and a lower one may exist. Moves between sites and conformers are taken to be faster than the step. One calculator jumped between all these structures, which is the likely cause of any warning on its trajectory's energy.", "known_errors": ["Against 15 barriers of small molecules on Ru, Rh, Ir and NiAl, derived from measurements (three are those of functionals that match molecular beams, one of them RPBE), the mean absolute error was 0.41 eV (46% of the mean size) in rev-vdW-DF2, 0.50 (55%) in r²SCAN+rVV10, 0.35 (39%) in optB88-vdW and 0.16 (18%) in RPBE. On average rev-vdW-DF2 put the 7 from the gas 0.56 eV (77%) too low, the 5 splittings on the surface 0.29 eV (31%) too low and the 3 recombinations 0.28 eV (22%) too high. In rev-vdW-DF2, 29 differences between them of over 0.2 eV (0.87 on average) were 58% off, and 86% had the right sign. So rev-vdW-DF2 missed our pass mark (0.2 eV and 25%, with differences under 50% off and 85% right in sign). RPBE met it. Trends between faces are barely tested. No measured case had a halogen, a precursor or a large ligand, or was on Mo or a silicide.", "No measured case had B, Si, P, a bare cluster or a C–C scission, and the error in an energy of formation grows with each atom.", "A random 162 steps were searched again on PET-MAD alone, about three times as hard and from another seed. In rev-vdW-DF2 its top was over 0.1 eV lower (about 14% of a typical barrier) in 24, and that much higher in 11. Only 10 of the lower ones were converged saddles that lead to the products, and those were at most 0.5 eV lower.", "As a test of the program alone, VASP made r²SCAN+rVV10 single points on the same structures for 1099 steps of smaller fragments without spin. Its barriers differed from our DFT code's by a mean 0.004 eV (0.6% of their mean size), and by at most 0.03."], "outcome": "The top is a saddle that was converged on DFT's forces, with a negative curvature along its mode. DFT relaxations from its two sides gave the structures before and after it. Those could stop at 0.05 eV/Å, so either may be a shelf and no true minimum.", "top_above_the_reactants_eV": {"rev-vdW-DF2": 1.09, "r²SCAN+rVV10": 1.16, "optB88-vdW": 1.12, "RPBE": 1.08, "range": "0.08 eV, 7% of their mean size (0.07 eV without RPBE)"}, "reaction_energy_eV": {"rev-vdW-DF2": -0.51, "r²SCAN+rVV10": -0.6, "optB88-vdW": -0.49, "RPBE": -0.52, "range": "0.11 eV, 21% of their mean size (0.11 eV without RPBE)", "signs": "agree"}, "rates": {"about": "By transition-state theory, at kT/h over the highest in free energy of the top and the two sides, with no tunnelling, diffusion or count of equivalent paths. Where two fragments meet, a constant is per site, and is to be multiplied by both coverages. The adsorbate's atoms vibrate harmonically on a rigid slab, with imaginary modes and those under 50 cm⁻¹ raised to that, which understates the entropy of what is loosely bound.", "°C": [200, 300, 400], "forward": {"rev-vdW-DF2_zero_point_change_to_the_top_eV": -0.05, "rev-vdW-DF2_prefactor_over_the_top_at_300_°C_per_s": "2.5e+12", "log10_rate_constant_per_s": {"rev-vdW-DF2": [1.3, 3.3, 4.6], "r²SCAN+rVV10": [0.6, 2.7, 4.1], "optB88-vdW": [1.0, 3.0, 4.4], "RPBE": [1.5, 3.4, 4.7], "range": [0.9, 0.7, 0.6], "range_without_RPBE": [0.7, 0.6, 0.5]}}, "backward": {"rev-vdW-DF2_zero_point_change_to_the_top_eV": -0.02, "rev-vdW-DF2_prefactor_over_the_top_at_300_°C_per_s": "1.1e+13", "log10_rate_constant_per_s": {"rev-vdW-DF2": [-3.8, -0.8, 1.3], "r²SCAN+rVV10": [-5.4, -2.2, 0.1], "optB88-vdW": [-3.8, -0.8, 1.3], "RPBE": [-3.7, -0.8, 1.3], "range": [1.7, 1.4, 1.2], "range_without_RPBE": [1.6, 1.4, 1.2]}}}, "in_rev-vdW-DF2": {"apart": {"chain-C6*": "C to 3 Ru (×2); C to 2 Ru (×4)", "C*": "C to 3 Ru", "CCCCC*": "C to 3 Ru (×3); C to 1 Ru (×2)"}, "along_the_path": {"before": {"eV_against_the_top_on_the_structures_mesh": -0.61, "parting_C1–C2_Å": 1.44, "bonded": "C to 3 Ru (×2); C to 2 Ru (×4)"}, "top": {"eV_against_the_top_on_the_structures_mesh": 0.0, "parting_C1–C2_Å": 2.0, "bonded": "C to 3 Ru (×2); C to 2 Ru (×4)"}, "after": {"eV_against_the_top_on_the_structures_mesh": -0.97, "parting_C1–C2_Å": 3.04, "bonded": "C to 3 Ru (×3); C to 2 Ru (×3)"}}, "at_the_top": {"bonds_to_the_slab_Å": {"C1–Ru(s)": [1.95, 1.97, 1.99], "C2–Ru(s)": [2.03, 2.17], "C3–Ru(s)": [2.2, 2.23], "C4–Ru(s)": [2.15, 2.24], "C5–Ru(s)": [2.24, 2.27], "C6–Ru(s)": [1.94, 2.22, 2.29]}, "own_bonds_Å": {"C2–C3": 1.37, "C3–C4": 1.34, "C4–C5": 1.37, "C5–C6": 1.34}, "bader_charge_e": -1.71, "bader_charges_e": {"C1": -0.55, "C2": -0.16, "C3": -0.26, "C4": -0.2, "C5": -0.22, "C6": -0.32}, "work_function_eV": {"clean": 5.3, "with_it": 5.28}, "d_band_centre_of_the_bonded_atoms_when_clean_eV": -1.46, "largest_move_of_a_slab_atom_Å": 0.14, "wavenumbers_cm-1": "426i 186 209 231 250 275 345 384 392 414 451 485 493 545 722 1191 1524 1741", "structure_Å": "C1 0.00 0.00 1.15; C2 -1.88 0.47 1.63; C3 -2.62 -0.67 1.80; C4 -3.24 -1.86 1.75; C5 -3.98 -3.01 1.86; C6 -4.08 -4.29 1.51; Ru(s) -1.37 -0.89 0.01; Ru(s) 1.43 -0.87 0.10; Ru(s) 0.04 1.61 0.06; Ru(s) -2.63 1.58 0.10; Ru(s) -4.04 -0.78 0.09; Ru(s) -2.66 -3.22 0.07; Ru(s) -5.41 -3.19 0.11; Ru(s) -4.03 -5.59 0.07"}}, "run_times": ["a search for a fragment's poses with the learned potential PET-MAD (70 atoms): 599 s on 16 vCPUs (Intel Xeon).", "a search for a step's saddles with the learned potential PET-MAD (70 atoms): 393 s on 16 vCPUs (AMD EPYC).", "rev-vdW-DF2 search for a saddle and its ends in our DFT code, with the learned potential PET-MAD choosing the steps, 2 runs (70 atoms): 413 to 763 s each on 16 vCPUs (AMD EPYC).", "rev-vdW-DF2 relaxation of a slab in our DFT code (64 atoms): 29 s on 16 vCPUs (AMD EPYC).", "rev-vdW-DF2 single point on a slab in our DFT code, with a search for lower electronic states, 3 runs (64 to 70 atoms): 16 to 310 s each on 16 vCPUs (AMD EPYC).", "r²SCAN+rVV10 single point on a slab in our DFT code, with a search for lower electronic states, 2 runs (64 to 70 atoms): 130 to 233 s each on 16 vCPUs (AMD EPYC).", "optB88-vdW single point on a slab in our DFT code, with a search for lower electronic states, 2 runs (64 to 70 atoms): 32 to 145 s each on 16 vCPUs (AMD EPYC, Intel Xeon).", "RPBE single point on a slab in our DFT code, with a search for lower electronic states, 2 runs (64 to 70 atoms): 24 to 73 s each on 16 vCPUs (AMD EPYC, Intel Xeon).", "searches for saddles and their ends with a learned potential, and not DFT (70 atoms): 13 s on one shared H100.", "rev-vdW-DF2 force constants of an adsorbate by finite differences in our DFT code (70 atoms): 1,808 s on 16 vCPUs (Intel Xeon)."]}